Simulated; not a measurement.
{"formula": "Cs2(H3PO4)(SeO4)", "space_group": "P2_1/c", "property": "electric field gradients and quadrupole couplings", "method": {"name": "r²SCAN", "program": "dft", "known_error": "In our tests on 74 crystals, 83 quadrupole couplings of various elements lay typically 10% from the measured ones, and within 25% four times in five, though small ones can be far off."}, "notes": ["The gradients are for atoms at rest. Vzz is the tensor's principal value of largest size. A coupling is the size of eQVzz/h, for the isotope's tabulated quadrupole moment Q (Stone, IAEA, INDC(NDS)-0833, 2021). A site's number counts its element's sites in the structure's order.", "Our tests had no ²H. Where water or a CH₃, NH₃ or NH₄ group turns, a measured coupling is an average, and can be far smaller.", "The remaining notes are on the crystal's structure and ground state.", "The gap in r²SCAN is typically 20 to 30% too narrow, by our tests."], "caution": "Some of these results are doubtful; see the notes after them.", "structure": {"cell": {"a": 12.243, "b": 7.906, "c": 10.163, "beta": 90.7}, "sites": [["Cs", "4e", 0.0567, 0.1581, 0.3288], ["Cs", "4e", 0.4446, 0.6574, 0.6778], ["H", "4e", 0.1899, 0.0531, 0.0681], ["H", "4e", 0.2354, 0.5098, 0.2678], ["H", "4e", 0.298, 0.626, 0.928], ["P", "4e", 0.1751, 0.6675, 0.4346], ["Se", "4e", 0.3192, 0.1592, 0.5633], ["O", "4e", 0.0863, 0.7058, 0.9244], ["O", "4e", 0.1705, 0.5719, 0.5702], ["O", "4e", 0.1685, 0.5266, 0.3263], ["O", "4e", 0.1996, 0.2471, 0.0804], ["O", "4e", 0.2928, 0.7444, 0.4236], ["O", "4e", 0.3206, 0.061, 0.4193], ["O", "4e", 0.3336, 0.0159, 0.6815], ["O", "4e", 0.4191, 0.2043, 0.0721]], "relaxed_in": "r²SCAN", "starting_structure": "a calculated one from the Materials Project"}, "values": {"sites": {"Cs1": {"Vzz_1e21_V_per_m2": -4.34, "asymmetry": 0.62, "isotope": "133Cs", "quadrupole_coupling_size_MHz": 0.36, "highest_NQR_line_MHz": 0.074}, "Cs2": {"Vzz_1e21_V_per_m2": 3.16, "asymmetry": 0.97, "isotope": "133Cs", "quadrupole_coupling_size_MHz": 0.262, "highest_NQR_line_MHz": 0.05}, "H1": {"Vzz_1e21_V_per_m2": 2.27, "asymmetry": 0.12, "isotope": "2H", "quadrupole_coupling_size_MHz": 0.157, "highest_NQR_line_MHz": 0.122}, "H2": {"Vzz_1e21_V_per_m2": 2.04, "asymmetry": 0.16, "isotope": "2H", "quadrupole_coupling_size_MHz": 0.141, "highest_NQR_line_MHz": 0.111}, "H3": {"Vzz_1e21_V_per_m2": 1.99, "asymmetry": 0.1, "isotope": "2H", "quadrupole_coupling_size_MHz": 0.138, "highest_NQR_line_MHz": 0.107}, "P": {"Vzz_1e21_V_per_m2": -4.72, "asymmetry": 0.18}, "Se": {"Vzz_1e21_V_per_m2": -2.5, "asymmetry": 0.46}, "O1": {"Vzz_1e21_V_per_m2": 7.4, "asymmetry": 0.15, "Vzz_axis": "towards a neighbouring P", "isotope": "17O", "quadrupole_coupling_size_MHz": 4.58, "highest_NQR_line_MHz": 1.37}, "O2": {"Vzz_1e21_V_per_m2": 11.5, "asymmetry": 0.7, "Vzz_axis": "at 34° to the line to its nearest atom, an H", "isotope": "17O", "quadrupole_coupling_size_MHz": 7.11, "highest_NQR_line_MHz": 1.98}, "O3": {"Vzz_1e21_V_per_m2": 11.5, "asymmetry": 0.68, "Vzz_axis": "at 34° to the line to its nearest atom, an H", "isotope": "17O", "quadrupole_coupling_size_MHz": 7.12, "highest_NQR_line_MHz": 1.98}, "O4": {"Vzz_1e21_V_per_m2": 16.9, "asymmetry": 0.14, "Vzz_axis": "towards a neighbouring Se", "isotope": "17O", "quadrupole_coupling_size_MHz": 10.5, "highest_NQR_line_MHz": 3.12}, "O5": {"Vzz_1e21_V_per_m2": 11.3, "asymmetry": 0.69, "Vzz_axis": "at 35° to the line to its nearest atom, an H", "isotope": "17O", "quadrupole_coupling_size_MHz": 6.97, "highest_NQR_line_MHz": 1.94}, "O6": {"Vzz_1e21_V_per_m2": 16.8, "asymmetry": 0.16, "Vzz_axis": "towards a neighbouring Se", "isotope": "17O", "quadrupole_coupling_size_MHz": 10.4, "highest_NQR_line_MHz": 3.1}, "O7": {"Vzz_1e21_V_per_m2": 16.8, "asymmetry": 0.17, "Vzz_axis": "towards a neighbouring Se", "isotope": "17O", "quadrupole_coupling_size_MHz": 10.4, "highest_NQR_line_MHz": 3.1}, "O8": {"Vzz_1e21_V_per_m2": 17.4, "asymmetry": 0.03, "Vzz_axis": "towards a neighbouring Se", "isotope": "17O", "quadrupole_coupling_size_MHz": 10.8, "highest_NQR_line_MHz": 3.23}}}, "ground_state": {"method": "r²SCAN", "program": "dft", "energy_above_hull_meV_per_atom": 0, "magnetic_order": "none"}, "notes_on_the_results": {"notes": ["By Löwdin's projections, O4's p orbital along the axis of Vzz holds 1.36 electrons, and the two across it 1.79 each on average; O6's p orbital along the axis of Vzz holds 1.37 electrons, and the two across it 1.79 each on average; O8's p orbital along the axis of Vzz holds 1.35 electrons, and the two across it 1.79 each on average. These counts move charge from anions to cations, so they compare only between sites with like neighbours, and to about 0.03 electron. In our tests such counts followed large changes of a gradient, but not always those of about 10%.", "Where the asymmetry is near 1, Vzz's sign and axis say little."]}, "run_times": {"this_property": ["r²SCAN single point with electric field gradients (60 atoms, 48 k-points): 34 s on 16 vCPUs (AMD EPYC).", "r²SCAN single point (60 atoms, 48 k-points): 50 s on 16 vCPUs (AMD EPYC).", "Together these used 22 vCPU-minutes."]}}